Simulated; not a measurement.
{"material": "amorphous Al₃₉Hf₃₇Nb₂₄ oxide", "nominal_atomic_percent": {"Al": 13.33, "Hf": 12.65, "Nb": 8.21, "O": 65.81}, "how_its_cells_were_made": "The learned potential PET-MAD-S 1.6 cooled 6 melts of about 102 atoms (starting temperature 3900 to 4500 K) at 85 to 99 K/ps, with its pressure corrected to DFT's, to 45% of their starting temperature, and then to 300 K in a few ps. VASP, in r²SCAN+rVV10 without spin, then relaxed each glass's atoms and volume at 0 K. Springs kept the hot anions from pairing. So fast a quench leaves more disorder than a real glass has, and the composition may really crystallise or unmix.", "cell": "Number 6 of 6. One cell's values scatter about the glass's.", "atoms_in_the_cell": {"Al": 14, "Hf": 13, "Nb": 8, "O": 67}, "structure": {"method": "A learned potential's quench, last relaxed in r²SCAN+rVV10 by our DFT code.", "cubic_cell_side_angstrom": 10.644, "positions_angstrom": {"Al": [[6.99, 4.49, 3.59], [9.45, 2.29, 1.99], [1.92, 1.61, 1.54], [6.15, 4.2, 6.93], [5.6, 9.53, 3.21], [7.85, 8.88, 5.07], [5.19, 6.88, 4.96], [4.1, 8.02, 7.92], [10.29, 8.14, 4.56], [10.29, 9.03, 9.99], [8.16, 6.37, 5.66], [5.51, 9.93, 9.88], [3.62, 5.2, 6.59], [9.44, 3.89, 4.66]], "Hf": [[8.31, 7.32, 1.82], [7.55, 7.51, 8.58], [8.23, 10.39, 1.66], [3.39, 1.6, 4.24], [5.4, 1.69, 1.54], [3.5, 2.44, 8.95], [4.1, 4.41, 2.86], [5.63, 10.43, 6.63], [0.18, 0.62, 4.54], [0.21, 1.79, 9.87], [6.99, 1.7, 4.61], [2.68, 8.25, 4.39], [7.25, 1.82, 9.56]], "Nb": [[8.9, 10.49, 7.28], [4.02, 5.64, 9.9], [2.44, 8.87, 0.76], [9.02, 4.67, 8.31], [6.88, 4.91, 0.25], [0.84, 5.73, 2.84], [2.19, 10.64, 7.09], [0.74, 3.12, 6.73]], "O": [[4.99, 4.81, 0.87], [6.91, 7.38, 4.96], [0.2, 10.58, 6.86], [8.47, 5.36, 4.31], [10.11, 6.34, 1.78], [0.32, 10.56, 9.62], [4.85, 8.54, 6.44], [8.99, 9.01, 8.74], [7.46, 0.99, 6.48], [0.88, 9.36, 4.52], [4.47, 3.68, 7.54], [1.08, 8.14, 10.37], [1.57, 1.83, 8.07], [6.28, 0.26, 8.57], [1.98, 4.4, 6.65], [5.49, 5.57, 3.68], [1.6, 1.31, 3.29], [9.83, 4.49, 6.42], [1.71, 10.45, 1.31], [3.52, 2.44, 2.08], [4.6, 8.22, 3.78], [6.51, 10.02, 4.67], [5.82, 3.11, 3.02], [9.63, 0.72, 2.86], [5.32, 5.6, 6.24], [9.39, 6.39, 8.74], [8.61, 4.3, 10.15], [3.31, 6.56, 5.26], [6.83, 8.85, 2.1], [9.28, 7.69, 5.89], [9.24, 8.89, 0.76], [3.87, 0.73, 7.7], [2.21, 1.81, 10.42], [10.0, 2.32, 5.41], [5.01, 1.97, 10.09], [7.4, 9.12, 6.93], [3.98, 9.79, 0.02], [2.43, 5.22, 2.09], [8.99, 1.28, 8.53], [2.59, 9.01, 7.87], [10.57, 3.48, 8.56], [6.96, 3.6, 5.36], [5.15, 1.39, 5.35], [3.47, 3.57, 4.52], [0.36, 2.55, 1.22], [8.47, 3.09, 3.29], [6.85, 2.99, 0.6], [5.95, 5.57, 9.31], [2.84, 4.26, 9.7], [8.94, 8.47, 3.45], [6.98, 0.93, 2.71], [2.28, 7.97, 2.45], [7.4, 5.45, 2.0], [6.62, 0.17, 0.34], [3.52, 7.14, 0.1], [8.87, 1.43, 0.44], [5.6, 8.36, 8.98], [7.27, 3.43, 8.17], [4.5, 0.25, 2.83], [3.06, 10.22, 5.4], [0.85, 6.87, 4.35], [7.59, 5.82, 7.23], [7.59, 6.94, 10.57], [3.59, 6.35, 8.07], [0.27, 4.21, 3.7], [9.07, 10.25, 5.26], [1.8, 1.69, 5.71]]}}, "density": {"method": "The volume that VASP's r²SCAN+rVV10 gave after the learned potential's quench.", "known_error": "It was 4% from the measured density (root mean square) in 45 oxide glasses and dense films.", "g_per_cm3": 6.21}, "thermal_conductivity": {"method": "Calculated by the harmonic theory of Allen and Feldman, in r²SCAN+rVV10 without spin, by our plane-wave PAW DFT code. That relaxed the cell's atoms again at its volume, to 0.003 eV/Å, and found its force constants by perturbation theory, at 500 eV and Γ. They were interpolated to 4×4×4 wavevectors, with the long-ranged forces of the Born charges. A mode's diffusivity sums its couplings to the others by the heat flux, and we gave that sum's delta function a Gaussian's standard deviation of 1.3 meV, which is four spacings of the lower half of the modes. The modes have Bose–Einstein statistics, and the structure is frozen at every temperature. Anharmonicity, the long free paths of sound waves, any electrons' heat and a film's interfaces are left out.", "known_error": "It usually reads low, and it failed its check on films. For about 55 bulk oxide glasses at room temperature, it gave a median 0.8 of the measured value, and 0.65 to 1.1 for eight in ten. About a quarter of those were measured as diffusivities, which we multiplied by our own heat capacities. For 19 oxide and nitride films the median was 0.8 too, but that range was 0.5 to 1.6, and it predicted the changes between one laboratory's films no better than assuming none. In–Zn and In–Ga–Zn oxides read 0.45 to 0.75, and no oxide of Hf or Zr could be checked. Other temperatures are nearly unchecked, and the cold values can be much lower still, as Si₃N₄'s was at 100 K.", "cautions": ["Some of these results are doubtful; see the notes after them."], "at_300_k_w_per_m_k": 0.933, "along_x_y_and_z_at_300_k_w_per_m_k": [1.03, 0.866, 0.905], "by_temperature_w_per_m_k": {"100 K": 0.408, "150 K": 0.592, "200 K": 0.739, "250 K": 0.85, "300 K": 0.933, "400 K": 1.04, "500 K": 1.1, "600 K": 1.14}, "notes_on_the_results": {"cautions": ["In this cell, some interpolated modes away from Γ are imaginary, and are left out.", "In this cell, halving or doubling the Gaussian changes the value at 100 K by 10%."]}}, "dielectric_response": {"method": "Perturbation theory in r²SCAN+rVV10 by our DFT code, on a shifted 2×2×2 mesh, with the ions' part from the harmonic modes at Γ. One soft mode can dominate that part in a cell.", "known_error": "These weren't themselves checked against measurements. In 356 oxide cells both constants were a median 2% above those of a method in VASP, whose static constant erred by about 25% against measured oxides. That one was 1.6 to 1.8 times too high for five of nine films with much La or Zr, and only 0.4 to 0.6 of the four highest measured constants, those of Nb₂O₅, SrTa₂O₆, LaLuO₃ and a bismuth borate.", "electronic_dielectric_constant": 4.02, "static_dielectric_constant": 16.8, "mean_born_charges_e": {"Al": 3.11, "Hf": 4.97, "Nb": 5.39, "O": -2.26}}, "run_times": ["r²SCAN+rVV10 relaxation, perturbation theory with a field and Allen–Feldman sums in our DFT code (102 atoms): 724 s on 16 vCPUs (AMD EPYC)."]}